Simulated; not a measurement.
{"formula": "RbAl(SO4)2", "space_group": "P-3m1", "property": "Seebeck coefficient against doping and temperature", "of": {"carriers": "holes"}, "method": {"name": "Boltzmann equation at a constant relaxation time, on HSE06's bands with spin–orbit coupling, as our own script fitted them to its levels and r²SCAN's", "program": "The DFT code and BoltzTraP2 26.3.1", "known_error": "In our only tests with gaps over 1 eV in r²SCAN, on three oxides and TiCoSb, whose gaps reach 2.2 eV, it fell short of all 14 measured coefficients, typically by a third."}, "notes": ["BoltzTraP2 interpolated the bands from 178 k-points that symmetry leaves distinct, and misses further points near the edges by about 1 meV.", "Each mass is that of one parabolic band with as many holes and the same conductivity or Seebeck coefficient.", "The values without an axis are for grains of all orientations side by side.", "While one sign of carrier conducts, the coefficient depends on how the relaxation time changes with energy, and not on its length. The second set of values has scattering in proportion to the density of states, which in doped crystals missed measurements by more, nearly always falling short, and sometimes had the wrong sign.", "Doping only moves the Fermi level in the static crystal's bands, which is crude at 10²¹ per cm³. Phonon drag and polarons are left out, and whether the crystal can be so doped or so heated isn't calculated.", "The remaining notes are on the crystal's structure and ground state.", "The gap in r²SCAN is typically 20 to 30% too narrow, by our tests."], "caution": "Some of these results are doubtful; see the notes after them.", "structure": {"cell": {"a": 4.993, "c": 7.994}, "sites": [["Rb", "1a", 0, 0, 0], ["Al", "1b", 0, 0, 0.5], ["S", "2d", "1/3", "2/3", 0.297], ["O", "2d", "1/3", "2/3", 0.1159], ["O", "6i", 0.1727, 0.8273, 0.359]], "relaxed_in": "r²SCAN", "starting_structure": "a calculated one from the Materials Cloud three-dimensional crystals database, as copied in the data set Massive Atomic Diversity"}, "values": {"net_doping_per_cm3": [1e+18, 1e+19, 1e+20, 1e+21], "seebeck_coefficient_microvolt_per_K": {"300 K": [795, 597, 398, 201], "600 K": [841, 643, 444, 245], "900 K": [862, 663, 465, 265]}, "seebeck_coefficient_with_scattering_by_density_of_states_microvolt_per_K": {"300 K": [780, 582, 384, 192], "600 K": [845, 646, 448, 250], "900 K": [869, 671, 472, 273]}, "seebeck_coefficient_by_axis_microvolt_per_K": {"a": {"300 K": [799, 601, 403, 205], "600 K": [847, 649, 450, 251], "900 K": [866, 668, 469, 269]}, "c": {"300 K": [779, 581, 382, 181], "600 K": [813, 614, 416, 214], "900 K": [835, 637, 438, 238]}}, "conductivity_over_relaxation_time_1e18_per_ohm_m_s": {"300 K": [0.0086, 0.086, 0.86, 8.3], "600 K": [0.007, 0.07, 0.7, 6.8], "900 K": [0.0059, 0.059, 0.59, 5.7]}, "conductivity_over_relaxation_time_by_axis_1e18_per_ohm_m_s": {"a": {"300 K": [0.01, 0.1, 1.0, 10], "600 K": [0.0087, 0.087, 0.87, 8.5], "900 K": [0.0075, 0.075, 0.75, 7.3]}, "c": {"300 K": [0.0052, 0.052, 0.52, 4.9], "600 K": [0.0035, 0.035, 0.35, 3.3], "900 K": [0.0026, 0.026, 0.26, 2.4]}}, "fermi_level_below_the_valence_band_top_eV": {"300 K": [-0.18, -0.12, -0.06, 0.0], "600 K": [-0.41, -0.29, -0.17, -0.05], "900 K": [-0.65, -0.47, -0.3, -0.11]}, "conductivity_mass_in_electron_masses": {"300 K": [3.3, 3.3, 3.3, 3.4], "600 K": [4.0, 4.0, 4.0, 4.2], "900 K": [4.8, 4.8, 4.8, 4.9]}, "seebeck_mass_in_electron_masses": {"300 K": [10, 10, 10, 9.7], "600 K": [7.4, 7.4, 7.4, 7.0], "900 K": [5.8, 5.8, 5.7, 5.5]}, "highest_power_factor_over_relaxation_time_1e10_W_per_m_K2_s": {"300 K": 33, "600 K": 41, "900 K": 40}, "doping_at_that_power_factor_per_cm3": {"300 K": 1e+21, "600 K": 1e+21, "900 K": 1e+21}, "seebeck_coefficient_at_that_power_factor_microvolt_per_K": {"300 K": 201, "600 K": 245, "900 K": 265}, "gap_of_these_bands_eV": 7.67}, "ground_state": {"method": "r²SCAN", "program": "dft", "energy_above_hull_meV_per_atom": 35, "magnetic_order": "none"}, "notes_on_the_results": {"notes": ["The bands are r²SCAN's, corrected by a fit to HSE06's own levels at 45 k-points. Near the edges the fit misses a point that is left out of it by about 1 meV, on average.", "The bands have a gap of 7.67 eV, against a gap of 6.48 eV in r²SCAN with spin–orbit coupling.", "Within 0.3 eV of their top, the valence bands have maxima at A (one valley, shared by 2 bands) and at A (one valley, 0.02 eV lower). Valleys with a barrier of under 15 meV between them count as one.", "The highest power factor is sought among the dopings of 10¹⁷ to 10²¹ per cm³ that give the coefficient the carriers' own sign, and leave the Fermi level within 0.5 eV of the gap. At 300, 600 and 900 K it is still rising at one of those limits.", "The remaining notes are on the crystal's structure and ground state.", "The crystal lies 35 meV per atom above another structure of this formula, one from OQMD in space group P-3."]}, "run_times": {"this_property": ["r²SCAN+SOC single point with band energies, 5 runs (12 atoms, 75 k-points): from 5 s (bands at 38 k-points) to 27 s (bands at 152 k-points) on 16 vCPUs, summing to 57 s.", "Gaussian-process model of a hybrid's correction to the bands, 3 runs: 1 s each on 4 vCPUs (AMD EPYC), summing to 3 s.", "HSE06+SOC single point with band energies, 2 runs (12 atoms, 36 k-points, light settings): 49 s (bands at 21 k-points) and 2.0 min (bands at 17 k-points) on 16 vCPUs.", "BoltzTraP2, band interpolation and Boltzmann transport (12 atoms, 8 bands, 178 irreducible k-points): 6 s on 4 vCPUs (AMD EPYC).", "BoltzTraP2, band interpolation and search for valleys (12 atoms, 8 bands, 178 irreducible k-points): 3 s on 4 vCPUs (AMD EPYC).", "Together these used 61 vCPU-minutes."]}}